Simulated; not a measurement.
{"formula": "Ca2Bi10O17", "space_group": "Cm", "property": "relaxed structure and formation energy", "method": {"name": "r²SCAN+rVV10", "program": "dft", "known_error": "On layered crystals in our tests, it missed measured formation enthalpies by 0.08 eV per atom and volumes by 1.9% on average. Its competing phases and elements may have used any of our builds. Put on one zero, their energies agreed within 0.13 meV per atom in nine of ten, but about one magnetic run in fifty ended in another state."}, "notes": ["The values with spin–orbit coupling rest on a further run, with no atom moved. All the others leave it out. In our tests on four compounds of Pb, formation energies lay 0.12 eV per atom below measured enthalpies on average without the coupling, and 0.03 below with it.", "The hull is built from a list of measured and predicted phases of these elements, in the same method. Most of those were relaxed by a learned potential and then loosely by DFT, which in a few left the potential's cell as it was.", "Without spin–orbit coupling, which lowers free atoms of Tl, Pb, Bi and Po, the cohesive energy is too high.", "A label such as Ca1 counts that element's sites, in the structure's order.", "The formation energy is relative to fcc Ca, rhombohedral Bi and O₂ molecules.", "Without spin–orbit coupling, a wide gap in r²SCAN+rVV10 of an oxide of Bi is typically within about 10% of the measured edge of absorption.", "With spin–orbit coupling a gap in r²SCAN+rVV10 is usually too narrow, so it needn't be nearer the real one than the gap without."], "caution": "Some of these results are doubtful; see the notes after them.", "structure": {"cell": {"a": 13.842, "b": 7.712, "c": 9.549, "beta": 90.42}, "sites": [["Ca", "2a", 0.0041, 0, -0.0034], ["Ca", "2a", 0.5, 0, 0], ["Bi", "2a", 0.1682, 0, 0.6931], ["Bi", "2a", 0.3143, 0, 0.3411], ["Bi", "2a", 0.6632, 0, 0.7004], ["Bi", "2a", 0.8454, 0, 0.335], ["Bi", "4b", 0.0705, 0.2684, 0.3303], ["Bi", "4b", 0.2611, 0.2458, 0.0017], ["Bi", "4b", 0.4098, 0.2339, 0.6884], ["O", "2a", 0.0165, 0, 0.7522], ["O", "2a", 0.0976, 0, 0.3652], ["O", "2a", 0.1895, 0, 0.9141], ["O", "2a", 0.3376, 0, 0.6064], ["O", "2a", 0.3334, 0, 0.1197], ["O", "2a", 0.5052, 0, 0.7373], ["O", "2a", 0.6654, 0, 0.9162], ["O", "2a", 0.6946, 0, 0.32], ["O", "2a", 0.8587, 0, 0.1226], ["O", "4b", 0.0655, 0.2503, 0.1202], ["O", "4b", 0.2453, 0.2635, 0.7422], ["O", "4b", 0.404, 0.2351, 0.908], ["O", "4b", 0.4085, 0.215, 0.3521]], "relaxed_in": "r²SCAN+rVV10", "before_relaxation": {"source": "a calculated one from the Alexandria database", "space_group": "Cm", "cell": {"a": 13.946, "b": 7.865, "c": 9.982, "beta": 91.1}, "sites": [["Ca", "2a", 0, 0, 0], ["Ca", "2a", 0.4994, 0, 0.0128], ["Bi", "2a", 0.1689, 0, 0.7098], ["Bi", "2a", 0.3298, 0, 0.3493], ["Bi", "2a", 0.6606, 0, 0.7212], ["Bi", "2a", 0.8393, 0, 0.3357], ["Bi", "4b", 0.0822, 0.2537, 0.3286], ["Bi", "4b", 0.258, 0.2443, 0.0108], ["Bi", "4b", 0.4066, 0.2327, 0.7084], ["O", "2a", 0.0091, 0, 0.757], ["O", "2a", 0.1573, 0, 0.3515], ["O", "2a", 0.1845, 0, 0.9253], ["O", "2a", 0.3301, 0, 0.6296], ["O", "2a", 0.3347, 0, 0.1333], ["O", "2a", 0.5035, 0, 0.7539], ["O", "2a", 0.6664, 0, 0.932], ["O", "2a", 0.6775, 0, 0.3343], ["O", "2a", 0.8494, 0, 0.1276], ["O", "4b", 0.0689, 0.245, 0.1229], ["O", "4b", 0.2411, 0.2621, 0.7597], ["O", "4b", 0.404, 0.2352, 0.9223], ["O", "4b", 0.4179, 0.2425, 0.364]]}}, "values": {"formation_energy_eV_per_atom": -1.518, "energy_above_hull_meV_per_atom": 106, "cohesive_energy_eV_per_atom": 4.22, "band_gap_eV": 2.23, "gap_is_direct": false, "least_direct_gap_eV": 2.25, "density_g_per_cm3": 7.96, "volume_Å3_per_atom": 17.57, "magnetic_order": "none", "formation_energy_with_spin_orbit_eV_per_atom": -1.379, "band_gap_with_spin_orbit_eV": 2.1, "least_direct_gap_with_spin_orbit_eV": 2.12, "dimensions_of_bonding": 3, "is_polar": true, "nearest_neighbours_Å": {"Bi–O": 2.01, "Ca–O": 2.34}, "neighbours": {"Ca1": "7 O at 2.34 to 2.69 Å", "Ca2": "7 O at 2.41 to 2.58 Å", "Bi1 and Bi7": "5 O at 2.10 to 2.60 Å", "Bi2": "5 O (3 at 2.11 to 2.13, 1 at 2.55 and 1 at 3.01 Å)", "Bi3": "4 O (1 at 2.06, 2 at 2.18 and 1 at 2.22 Å) [BiO₄, all to one side, with angles of 79, 81, 113 and 119°]", "Bi4": "4 O (1 at 2.04, 1 at 2.09 and 2 at 2.37 Å, the nearest two 92° apart) [BiO₄, with angles of 92, 112 and 136°]", "Bi5": "4 O at 2.01 to 2.48 Å [BiO₄, with angles of 92 to 131°]", "Bi6": "7 O at 2.18 to 2.94 Å", "O1 and O9": "3 Bi (1 at 2.04 to 2.18 and 2 at 2.60 to 2.64 Å) and 1 Ca at 2.34 to 2.35 Å", "O2": "3 Bi (2 at 2.13 and 1 at 3.01 Å, the nearest two 153° apart)", "O3 and O6": "3 Bi at 2.13 to 2.29 Å and 1 Ca at 2.51 to 2.69 Å", "O4": "4 Bi (2 at 2.20, 1 at 2.49 and 1 at 2.55 Å, the nearest two 110° apart)", "O5": "3 Bi (1 at 2.13 and 2 at 2.42 Å) and 1 Ca at 2.58 Å", "O7": "3 Bi (1 at 2.06 and 2 at 2.50 Å) and 1 Ca at 2.43 Å", "O8": "3 Bi (1 at 2.09 and 2 at 2.48 Å)", "O10": "2 Bi at 2.01 and 2.94 Å and 2 Ca at 2.41 Å", "O11": "4 Bi at 2.18 to 2.49 Å", "O12": "2 Bi at 2.10 and 2.18 Å (117° apart) and 2 Ca at 2.41 and 2.61 Å", "O13": "3 Bi (1 at 2.11, 1 at 2.26 and 1 at 2.37 Å)"}, "shortest_distances_of_other_pairs_Å": {"Bi–Bi": 3.57, "Ca–Bi": 3.66, "Ca–Ca": 3.86}, "lowest_mixture_of_other_formulas": [{"formula": "Bi2O3", "space_group": "P2_1/c", "share_of_atoms": 0.517, "formation_energy_eV_per_atom": -1.346, "structure_is_from": "the Materials Project"}, {"formula": "CaBi2O4", "space_group": "C2/c", "share_of_atoms": 0.483, "formation_energy_eV_per_atom": -1.923, "structure_is_from": "the Materials Project"}], "energy_above_that_mixture_meV_per_atom": 106}, "notes_on_the_results": {"notes": ["DFT reaches this structure both by itself and after a learned potential has taken the relaxation's first steps. No distortion of lower symmetry was looked for, except any that an order of spins or orbitals brings, so the crystal may be unstable against one.", "The crystal's relaxation moved far from the starting structure.", "Through its 7 O, each Ca shares edges with 2 Ca and 7 Bi, and corners with 3 Bi. Through its 4 to 7 O, each Bi shares edges with 0 to 4 Ca and 0 to 5 Bi, and corners with 0 to 2 Ca and 3 to 11 Bi.", "Another structure of this formula, one from the Materials Project in space group Cm too but with its atoms arranged differently, lies 14 meV per atom below the crystal. That structure has a formation energy of −1.532 eV per atom and 17.2 Å³ per atom, and is listed with 29 atoms in its primitive cell. On its own mesh of k-points, that structure's gap is 1.6 eV in r²SCAN+rVV10.", "No moments survive from a start with parallel spins.", "The band gap is indirect, from a point near k = (0.01, 0.22, 0.5) to Γ. The least direct gap lies at Γ. Here k is in the reciprocal axes of the conventional cell.", "Its band edges weren't searched for again with spin–orbit coupling, so its gap with that may be too wide."]}, "run_times": {"relaxation_and_ground_state": ["The learned potential PET-MAD, first guess at the structure, which DFT may not use (29 atoms): 17 s on 4 vCPUs (AMD EPYC).", "r²SCAN+rVV10 single point, 3 runs (29 atoms): from 16 s (18 k-points, spin-polarised) to 20 s (72 k-points) on 16 vCPUs (AMD EPYC), summing to 53 s.", "r²SCAN+rVV10 single point (29 atoms, 18 k-points): 25 s on 4 vCPUs (AMD EPYC).", "r²SCAN+rVV10 relaxation, 2 runs (29 atoms, 18 k-points): 29 s (10 steps) and 36 s (12 steps) on 16 vCPUs (AMD EPYC).", "r²SCAN+rVV10 single point with band energies, 3 runs (29 atoms, 18 k-points): from 16 s (bands at 15 k-points) to 37 s (bands at 65 k-points) on 16 vCPUs (AMD EPYC), summing to 74 s.", "r²SCAN+rVV10+SOC single point with band energies (29 atoms, 18 k-points, bands at 12 k-points): 51 s on 16 vCPUs (AMD EPYC).", "Together these used 68 vCPU-minutes."]}}